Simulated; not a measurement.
{"formula": "VOF", "space_group": "P2_1/c", "property": "effective masses", "method": {"name": "r²SCAN+U without spin–orbit coupling or phonons, as the bare bands' conductivity masses, averaged over each edge's carriers at 300 K", "program": "The DFT code and BoltzTraP2 26.3.1"}, "notes": ["A carrier's mass is the harmonic mean over directions.", "The distance to the next band is the least at one k-point, among the states within 0.1 eV of the edge.", "A density-of-states mass is that of one band with both spins which would hold as many carriers.", "The moments are held in their order, which a real crystal may have lost at 300 K. Another order, even of nearly the same energy, can halve or double a heavy mass.", "These masses can depend strongly on the U, and with the same U two codes differed by a quarter in one of our tests. Real carriers in such a crystal may hop as small polarons, which are left out.", "Coordinates of k are in the reciprocal axes of the conventional cell.", "The remaining notes are on the crystal's structure and ground state.", "In our tests on oxides, the gap in r²SCAN with a U missed measured ones by 0.5 eV on average, and was about as often too wide as too narrow.", "r²SCAN+U can choose the wrong magnetic order, or give one to a crystal that really has none."], "caution": "Some of these results are doubtful; see the notes after them.", "values": {"electron_mass_mₑ": 9.1, "electron_masses_by_direction_mₑ": {"along b": 4.8, "normal to the ab plane": 10, "along a": 39}, "electron_density_of_states_mass_mₑ": 11, "effective_density_of_conduction_states_at_300_K_per_cm3": 9.1e+20, "conduction_bottom_at": "near k = (0.31, 0, 0.17)", "distance_to_the_next_conduction_band_of_its_spin_eV": 0.0, "distance_to_the_conduction_bottom_of_the_other_spin_eV": 1.41, "hole_mass_mₑ": 7.6, "hole_masses_by_direction_mₑ": {"at 8° from [10−1]": 6.7, "along b": 6.9, "at 13° from [101]": 9.7}, "hole_density_of_states_mass_mₑ": 9.8, "effective_density_of_valence_states_at_300_K_per_cm3": 7.6e+20, "valence_top_at": "near k = (0.01, 0.34, 0.26)", "distance_to_the_next_valence_band_of_its_spin_eV": 0.0, "distance_to_the_valence_top_of_the_other_spin_eV": 2.59}, "structure": {"cell": {"a": 5.11, "b": 4.605, "c": 5.588, "beta": 92.47}, "sites": [["V", "4e", 0.2222, 0.0182, 0.3405], ["O", "4e", 0.0806, 0.2214, 0.6184], ["F", "4e", 0.4191, 0.732, 0.1092]], "relaxed_in": "r²SCAN+U (U = 1 eV on V)", "starting_structure": "a calculated one from the Materials Project"}, "ground_state": {"method": "r²SCAN+U", "program": "dft", "energy_above_hull_meV_per_atom": 39, "magnetic_order": "ferromagnetic", "kind_of_order_is_decided_in_this_method": false}, "notes_on_the_results": {"notes": ["HSE06 puts the conduction bottom near k = (0.5, 0.17, −0.17), so the electrons' masses may differ from these.", "The gap of these bands, 0.81 eV, is well under HSE06's, 2.42, but HSE06 can overstate the gaps of such compounds, so either may be the nearer.", "The remaining notes are on the crystal's structure and ground state.", "The crystal lies 39 meV per atom above another structure of this formula, one from our own calculations in space group Pmn2_1.", "The magnetic order is undecided, since the lowest states are too close to rank with confidence.", "The gap depends on the order: in r²SCAN+U and on the same k-points, another state, with opposed spins and no net moment, has a gap that is 0.08 eV wider."], "on_the_method": {"known_error": "We have no test on magnets or on bands as narrow as its electrons' and holes', whose masses depend strongly on the functional and the U, and whose real carriers often hop as small polarons."}}, "run_times": {"this_property": ["r²SCAN+U single point with band energies, 6 runs (12 atoms, 300 k-points, spin-polarised): from 5 s (bands at 2 k-points) to 30 s (bands at 320 k-points) on 16 vCPUs, summing to 1.7 min.", "BoltzTraP2, band interpolation and Boltzmann transport (12 atoms, 8 bands, 547 irreducible k-points): 8 s on 4 vCPUs (AMD EPYC).", "Together these used 28 vCPU-minutes."]}}